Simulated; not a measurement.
{"material": "YRh3", "space_group": "P6_3/mmc (194)", "method": "Plane-wave PAW DFT in our DFT code, on a perfect, fully ordered crystal, which may really be disordered, or stable only at another pressure or temperature. The main method, r²SCAN, relaxed it at 0 K within its space group, and searched its primitive cell for a lower electronic or magnetic state. Its Fermi surface is in r²SCAN, PBEsol, LAK (the meta-GGA of Lebeda, Aschebrock and Kümmel), HSE06 and r²SCAN with spin–orbit coupling, all from that structure and any moments, with no further search. Spin–orbit coupling is left out unless it's named. The interpolated bands were cut into sheets at a row of energies, for a thermal mean at 295 K, and Chambers's formula was summed over the electrons' semiclassical orbits on them, without magnetic breakdown. Except in any section on phonons, the scattering isn't calculated. Every state is assumed to have either the same mean free path λ or the same relaxation time, whose size then cancels from the weak-field Hall coefficient. In r²SCAN, PBEsol, LAK, HSE06 and r²SCAN with spin–orbit coupling the sheets are the program's coarser ones, since the run with the usual ones failed. The Hall tensors for assumed scattering in r²SCAN, PBEsol, LAK, HSE06 and r²SCAN with spin–orbit coupling, at 295 K, and any bands' parts of them, come instead from further runs, in which our own code summed the weak-field limit of Chambers's formula over the sheets' triangles, with no orbits. Those sheets were cut at the usual accuracy, though in PBEsol, HSE06 and r²SCAN with spin–orbit coupling without the program's optional refinement.", "definitions": "The Hall tensor R is that of E = (R B) × J, and is negative for electrons. Its mean is a third of its trace. The Hall density is 1/|eR|, from that mean, and counts the carriers only for a single round pocket. ρλ is the resistivity times an equal path, and its mean is that of the mean conductivity. The Hall mobility is the size of the mean R over the mean resistivity, so in an anisotropic metal it mixes directions. It's left out where the anisotropy is extreme, or puts it above the mobility for every choice of axes. The ballistic conductance is per area of the named plane. x lies along a, y in the plane of a and b, and z at right angles to both.", "tests": "Our tests, as shares of a Hall tensor's largest component (or of 0.5e-10 m³/C, if that is more), for assumed scattering: in the main method, finer meshes and sheets moved about 4,000 metals' tensors at 0 K by a median 0.3%, about one in 100 by over 10%, and the worst by 56%. Our own sum over the triangles stands in for the orbits where the usual sheets failed, where ρλ differs over tenfold between directions, or where the tensors at 0 and 295 K lie very far apart. In PBEsol, VASP with BoltzTraP2 repeated 131 cells of up to 8 atoms within a median 2.5% for equal paths and 5% for equal times, though a tenth were over about 20% off, and the worst 73%. The finer settings moved the mean transverse magnetoresistance at 100 T nm by a median 0.3% of itself and up to 20%, where it's over 0.001%. HSE06's k-mesh is twice as coarse as the others', and neither it nor the phonons' meshes were tested.", "lab_check": "Our Hall coefficients missed their lab check, which was fixed beforehand for equal paths. In 15 nonmagnetic compounds at room temperature, two of them silicides and none an aluminide, the main method's differed from the measured ones by a median 59%, with one sign wrong, and 5 of 14 elements' signs were wrong too. For equal times the compounds' differed by 57%, with no sign wrong. With the phonons' own scattering they differed by 39%, with no sign wrong, in the 14 that gave a value. Most of the measurements are of films or were read off figures, and three doubtful ones were left out. Other studies of three of our worst misses, which we looked for only afterwards, differ from those used by up to tenfold and lie nearer to ours, so these figures may overstate our errors up to twofold.", "series": ["The Rh–Y system: Hall coefficients"], "doubts": ["Some of these results are doubtful; see the notes after them."], "with_the_phonons'_scattering": "Its phonons weren't calculated, so its stability is unchecked too.", "Hall_coefficient_at_295_K_for_assumed_scattering_1e-10_m3_C": {"r²SCAN": {"equal_mean_free_paths": {"field along a": -1.37, "field along c": 2.67, "mean": -0.027}, "equal_relaxation_times": {"field along a": -1.36, "field along c": 2.28, "mean": -0.148}}, "PBEsol": {"equal_mean_free_paths": {"field along a": -1.43, "field along c": 2.61, "mean": -0.083}, "equal_relaxation_times": {"field along a": -1.44, "field along c": 2.01, "mean": -0.287}}, "LAK": {"equal_mean_free_paths": {"field along a": -1.21, "field along c": 2.54, "mean": 0.044}, "equal_relaxation_times": {"field along a": -1.25, "field along c": 2.13, "mean": -0.126}}, "HSE06": {"equal_mean_free_paths": {"field along a": -1.49, "field along c": 2.96, "mean": -0.007}, "equal_relaxation_times": {"field along a": -1.72, "field along c": 1.83, "mean": -0.535}}, "r²SCAN with spin–orbit coupling": {"equal_mean_free_paths": {"field along a": -1.66, "field along c": 2.84, "mean": -0.155}, "equal_relaxation_times": {"field along a": -1.3, "field along c": 2.28, "mean": -0.107}}}, "its_mean_for_equal_paths": {"sign": "It's within 0.05e-10 m³/C of zero in at least one method, so its sign is unsure.", "range_across_methods_1e-10_m3_C": 0.199, "as_percent_of_their_mean_size": 310.0}, "by_band_in_r²SCAN_for_equal_paths": {"about": "The bands near the Fermi level, upwards in energy, but for those with next to no part. Two that a screw axis sticks together on a face of the zone count as one.", "bands": [{"percent_of_the_conductivity": 3.9, "part_of_the_mean_Hall_coefficient_1e-10_m3_C": 0.901}, {"percent_of_the_conductivity": 22.3, "part_of_the_mean_Hall_coefficient_1e-10_m3_C": 0.536}, {"percent_of_the_conductivity": 23.3, "part_of_the_mean_Hall_coefficient_1e-10_m3_C": 0.428}, {"percent_of_the_conductivity": 27.5, "part_of_the_mean_Hall_coefficient_1e-10_m3_C": 0.295}, {"percent_of_the_conductivity": 23.0, "part_of_the_mean_Hall_coefficient_1e-10_m3_C": -2.19}]}, "magnetoresistance": {"about": "The rise of the resistivity in a field, in % and to no finer than 0.001, for equal paths. It depends only on the field times the path. A mean is over fields and currents along x, y and z. These values have no lab check.", "transverse_mean": {"r²SCAN": {"100 T nm": 3.7, "1000 T nm": 66.0}, "PBEsol": {"100 T nm": 3.9, "1000 T nm": 68.0}, "LAK": {"100 T nm": 3.7, "1000 T nm": 66.0}, "HSE06": {"100 T nm": 3.6, "1000 T nm": 66.0}, "r²SCAN with spin–orbit coupling": {"100 T nm": 4.8, "1000 T nm": 94.0}}, "longitudinal_mean": {"r²SCAN": {"100 T nm": 1.5, "1000 T nm": 16.0}, "PBEsol": {"100 T nm": 1.5, "1000 T nm": 17.0}, "LAK": {"100 T nm": 1.4, "1000 T nm": 16.0}, "HSE06": {"100 T nm": 1.3, "1000 T nm": 16.0}, "r²SCAN with spin–orbit coupling": {"100 T nm": 1.1, "1000 T nm": 13.0}}, "in_r²SCAN_at_100_T_nm": {"field along x": {"current along x": 1.2, "current along y": 2.1, "current along z": 5.8}, "field along y": {"current along x": 2.1, "current along y": 1.2, "current along z": 5.9}, "field along z": {"current along x": 3.2, "current along y": 3.2, "current along z": 1.9}}}, "Fermi_surface": {"r²SCAN": {"rho_lambda_1e-16_ohm_m2": {"along a": 11.8, "along c": 15.5, "mean": 12.8}, "mean_speed_1e5_m_s": 3.81, "ballistic_conductance_1e15_S_m2": {"(0001)": 0.462, "(10-10)": 0.588, "(11-20)": 0.612, "(10-11)": 0.589}}, "PBEsol": {"rho_lambda_1e-16_ohm_m2": {"along a": 11.9, "along c": 15.8, "mean": 13.0}, "mean_speed_1e5_m_s": 3.4, "ballistic_conductance_1e15_S_m2": {"(0001)": 0.455, "(10-10)": 0.582, "(11-20)": 0.606, "(10-11)": 0.584}}, "LAK": {"rho_lambda_1e-16_ohm_m2": {"along a": 11.7, "along c": 15.1, "mean": 12.6}, "mean_speed_1e5_m_s": 4.04, "ballistic_conductance_1e15_S_m2": {"(0001)": 0.472, "(10-10)": 0.595, "(11-20)": 0.62, "(10-11)": 0.597}}, "HSE06": {"rho_lambda_1e-16_ohm_m2": {"along a": 11.7, "along c": 14.7, "mean": 12.6}, "mean_speed_1e5_m_s": 5.28, "ballistic_conductance_1e15_S_m2": {"(0001)": 0.473, "(10-10)": 0.592, "(11-20)": 0.618, "(10-11)": 0.595}}, "r²SCAN with spin–orbit coupling": {"rho_lambda_1e-16_ohm_m2": {"along a": 12.0, "along c": 17.6, "mean": 13.5}, "mean_speed_1e5_m_s": 3.57, "ballistic_conductance_1e15_S_m2": {"(0001)": 0.413, "(10-10)": 0.571, "(11-20)": 0.594, "(10-11)": 0.571}}}, "at_0_K": {"Hall_coefficient_1e-10_m3_C": {"r²SCAN": {"equal_mean_free_paths": {"field along a": -2.39, "field along c": 2.48, "mean": -0.767}, "equal_relaxation_times": {"field along a": -1.52, "field along c": 2.46, "mean": -0.191}}}, "largest_change_of_a_component_with_finer_meshes_and_sheets_in_r²SCAN": {"equal_mean_free_paths": {"1e-10_m3_C": 0.005, "percent_of_the_largest_component": 0.2}, "equal_relaxation_times": {"1e-10_m3_C": 0.004, "percent_of_the_largest_component": 0.2}}}, "copper_calculated_likewise": {"Hall_coefficient_at_295_K_1e-10_m3_C": {"with_the_phonons'_scattering": {"r²SCAN": -0.399, "PBEsol": -0.389, "RPBE": -0.477}, "equal_mean_free_paths": {"r²SCAN": -0.357, "PBEsol": -0.358, "LAK": -0.35, "HSE06": -0.375}, "equal_relaxation_times": {"r²SCAN": -0.452, "PBEsol": -0.453, "LAK": -0.444, "HSE06": -0.472}}, "transverse_magnetoresistance_at_100_T_nm_percent": {"r²SCAN": 0.027, "PBEsol": 0.027, "LAK": 0.027, "HSE06": 0.028}}, "structure_in_r²SCAN": {"conventional_cell": {"lengths_A": [5.2222, 5.2222, 17.378], "angles_deg": [90.0, 90.0, 120.0]}, "primitive_vectors_A": [[5.2222, 0.0, 0.0], [-2.6111, 4.5225, 0.0], [0.0, 0.0, 17.378]], "fractional_sites": [["Y", 0.3333, 0.6667, 0.25], ["Y", 0.6667, 0.3333, 0.75], ["Y", 0.3333, 0.6667, 0.0421], ["Y", 0.6667, 0.3333, 0.5421], ["Y", 0.6667, 0.3333, 0.9579], ["Y", 0.3333, 0.6667, 0.4579], ["Rh", 0.0, 0.0, 0.0], ["Rh", 0.0, 0.0, 0.5], ["Rh", 0.0, 0.0, 0.25], ["Rh", 0.0, 0.0, 0.75], ["Rh", 0.3333, 0.6667, 0.75], ["Rh", 0.6667, 0.3333, 0.25], ["Rh", 0.1672, 0.3343, 0.6265], ["Rh", 0.6657, 0.8328, 0.6265], ["Rh", 0.1672, 0.8328, 0.6265], ["Rh", 0.8328, 0.6657, 0.1265], ["Rh", 0.3343, 0.1672, 0.1265], ["Rh", 0.8328, 0.1672, 0.1265], ["Rh", 0.3343, 0.1672, 0.3735], ["Rh", 0.8328, 0.6657, 0.3735], ["Rh", 0.8328, 0.1672, 0.3735], ["Rh", 0.6657, 0.8328, 0.8735], ["Rh", 0.1672, 0.3343, 0.8735], ["Rh", 0.1672, 0.8328, 0.8735]]}, "notes_on_the_results": {"doubts": ["In HSE06 the program warned of a possible lower state, with a gap or unpaired spins, though true metals can get that warning too. None was searched for.", "In r²SCAN its bands' parts of the mean Hall coefficient for equal paths nearly cancel, so unequal scattering could change even its sign."]}, "run_times": ["r²SCAN relaxation of the crystal, with a search for lower electronic states, in our DFT code (24 atoms): 287 s on 32 vCPUs (Intel Xeon).", "r²SCAN Fermi sheets at 295 K, with their orbits in a magnetic field, in our DFT code, in which at least one calculation stopped for want of memory: 380 s on 16 vCPUs (Intel Xeon).", "r²SCAN Fermi sheets at 295 K, with their orbits in a magnetic field, in our DFT code (24 atoms): 173 s on 16 vCPUs (AMD EPYC).", "r²SCAN Fermi sheets at 0 K, with their orbits in a magnetic field, in our DFT code, 2 runs (24 atoms): 108 to 138 s each on 16 vCPUs (AMD EPYC, Intel Xeon).", "PBEsol Fermi sheets at 295 K, with their orbits in a magnetic field, in our DFT code, in which at least one calculation stopped for want of memory: 241 s on 16 vCPUs (Intel Xeon).", "PBEsol Fermi sheets at 295 K, with their orbits in a magnetic field, in our DFT code (24 atoms): 132 s on 16 vCPUs (AMD EPYC).", "LAK Fermi sheets at 295 K, with their orbits in a magnetic field, in our DFT code, in which at least one calculation stopped for want of memory: 244 s on 16 vCPUs (Intel Xeon).", "LAK Fermi sheets at 295 K, with their orbits in a magnetic field, in our DFT code (24 atoms): 293 s on 16 vCPUs (Intel Xeon).", "HSE06 Fermi sheets at 295 K, with their orbits in a magnetic field, in our DFT code, in which at least one calculation stopped for want of memory: 363 s on 16 vCPUs (AMD EPYC).", "HSE06 Fermi sheets at 295 K, with their orbits in a magnetic field, in our DFT code (24 atoms): 388 s on 16 vCPUs (Intel Xeon).", "r²SCAN with spin–orbit coupling Fermi sheets at 295 K, with their orbits in a magnetic field, in our DFT code, in which at least one calculation stopped for want of memory, 2 runs: 204 to 1,226 s each on 16 vCPUs (AMD EPYC, AMD EPYC 9755).", "r²SCAN with spin–orbit coupling Fermi sheets at 295 K, with their orbits in a magnetic field, in our DFT code (24 atoms): 251 s on 32 vCPUs (Intel Xeon).", "r²SCAN Fermi sheets at 295 K, for the sum over their triangles, in our DFT code, in which at least one calculation stopped for want of memory: 160 s on 16 vCPUs (Intel Xeon).", "r²SCAN Fermi sheets at 295 K, for the sum over their triangles, in our DFT code (24 atoms): 418 s on 32 vCPUs (AMD EPYC).", "PBEsol Fermi sheets at 295 K, for the sum over their triangles, in our DFT code, in which at least one calculation stopped for want of memory: 200 s on 16 vCPUs (AMD EPYC).", "PBEsol Fermi sheets at 295 K, for the sum over their triangles, in our DFT code (24 atoms): 107 s on 32 vCPUs (AMD EPYC).", "LAK Fermi sheets at 295 K, for the sum over their triangles, in our DFT code, in which at least one calculation stopped for want of memory, 2 runs: 95 to 109 s each on 16 vCPUs (AMD EPYC).", "LAK Fermi sheets at 295 K, for the sum over their triangles, in our DFT code, 2 runs (24 atoms): 87 to 748 s each on 32 vCPUs (AMD EPYC).", "HSE06 Fermi sheets at 295 K, for the sum over their triangles, in our DFT code, in which at least one calculation stopped for want of memory: 174 s on 16 vCPUs (AMD EPYC).", "HSE06 Fermi sheets at 295 K, for the sum over their triangles, in our DFT code (24 atoms): 138 s on 32 vCPUs (AMD EPYC).", "r²SCAN with spin–orbit coupling Fermi sheets at 295 K, for the sum over their triangles, in our DFT code, in which at least one calculation stopped for want of memory: 476 s on 16 vCPUs (AMD EPYC).", "r²SCAN with spin–orbit coupling Fermi sheets at 295 K, for the sum over their triangles, in our DFT code, in which at least one calculation stopped for want of memory: 196 s on 32 vCPUs (AMD EPYC).", "r²SCAN with spin–orbit coupling Fermi sheets at 295 K, for the sum over their triangles, in our DFT code (24 atoms): 346 s on 32 vCPUs (Intel Xeon)."]}